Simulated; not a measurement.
{"subject": "A step of wet etching: the Si–O bond of Si(CH₂Cl)(CH₃)₂–OSiH₃, attacked in water by H₃PO₄, with 3 further water molecules", "context": "The cluster is a free molecule that stands for one site of a silylated oxide or low-k film, with no lattice to hold it. The etchant is met in hot phosphoric acid. Clusters and etchants are crossed systematically, so this needn't be a workable etch, and one step's rate isn't a film's etch rate.", "cluster_smiles": "C[Si:1](C)(CCl)[O:2][SiH3]", "etchant_smiles": "[OH:3]P(O)(O)=O", "numbered_atoms": "1 is the centre, 2 leaves it, and 3 or an atom like it attacks. Protons on N, O, S and halogens are free to move, so the names are of the starting forms.", "total_charge": 0, "method": {"search": "A learned potential (OrbMol-v2), with a correction for the solvent that we fitted to DFT, searched at random for the complexes, intermediates and saddles, with protons passing directly or by way of the other molecules. It kept only paths on which the named etchant breaks the named bond, though a water may bind the centre too, and which leave the cluster's other bonds whole. So an attack by another of the molecules, on another bond or on a capping group may be faster. Most of that search ran on a quicker network that we taught to copy the potential, which then refined the lowest. All structures are closed shells, so no path by way of radicals, or of the solid's own electrons and holes, was searched.", "structures_and_vibrations": "B3LYP-D4 in PySCF, in a C-PCM continuum of water with SMD's radii (but at least 2 Å for metals), then converged the lowest candidates, followed each saddle downhill to both its ends by relaxations in short steps, and gave the vibrations, by differences of its forces. Its basis is def2-SVP on H to F, and def2-TZVP on heavier atoms without the main groups' f functions, with diffuse functions on N, chalcogens and halogens. Every structure, vibration and energy here is from DFT or beyond. ", "energies": "Final energies are single points by PySCF, in the def2-TZVPD basis with density fitting, in SMD's continuum of water at 25 °C, with SMD18's radii for Br and I and at least 2 Å for each metal. Elements past Kr have def2's scalar-relativistic core potentials, and there is no other relativity, no spin–orbit coupling and no counterpoise correction. The second continuum is C-PCM, with 1.2 times the van der Waals radii (1.32 Å for H, and at least 2.4 Å for metals) and no surface tensions. The values in a vacuum are on the same structures. There most ions with two or more negative charges don't bind their last electrons, which only the basis holds in. CCSD(T) is a composite estimate of its basis limit in a vacuum, with ωB97M-V's solvation energy added: Hartree–Fock in quadruple zeta, MP2's correlation extrapolated from triple and quadruple zeta (both by PySCF), and Psi4's DLPNO-CCSD(T) less its local MP2 in triple zeta, with its normal cut-offs, but for a tight one on pairs and looser ones on triples. The bases are jun-cc-pV(n+d)Z for H, B to F and Al to Cl, cc-pwCVnZ for the d block, and aug-cc-pwCVnZ less its highest diffuse shell for the heavier p block, with core potentials from Cu on. The d block's outer cores and the heavier p block's d shells are correlated, and other cores are frozen. On 14 small reactions of ours, the local approximation was 0.014 eV (0.6% of their mean size) from canonical CCSD(T) on average, and at most 0.04 eV (3%), and bound every complex a little too weakly.", "charges_and_bond_orders": "Charges, Wiberg's bond orders (both in intrinsic atomic orbitals) and frontier levels are ωB97M-V's in SMD. Atoms are numbered by their lines in that point's own structure, and angles are in degrees.", "free_energies": "A free energy adds to each method's energy the zero-point and thermal terms of a rigid rotor and harmonic oscillator, with Grimme's free-rotor entropy for soft modes, at 1 mol/L. Each state is the lowest arrangement that was found for it, with no symmetry number or entropy of conformers, so values are for one bond. Changes of conformer and of hydrogen bonds, the moves of protons away from an intermediate's centre or within the reactants' and products' complexes, and a metal's uptake of water are all taken to be fast.", "barriers_and_rates": "The barrier is the largest rise in free energy along the path, from the separate reactants, their complex, or any intermediate that is reached before that rise's top. B3LYP-D4, with estimated thermal terms, judges which minima off the path are so reached. But where such a minimum seemed deep enough to raise the barrier, and its way in lay within about 30 kJ/mol of that top, ωB97M-V at 25 °C settles it for all methods. Every method's barrier is along the path that is lowest by ωB97M-V, which needn't be its own lowest. Rates are Eyring's, with no tunnelling or recrossing. The continuum is that of pure water at 25 °C at every temperature, which is a rough stand-in for a hot or concentrated bath, and its own entropy is counted in the energy. Bringing molecules together costs a gas's entropy here, so a barrier from the separate reactants probably grows too fast with temperature, by roughly 15 kJ/mol in 100 K, and these rates give no reliable activation energy."}, "known_errors": "These calculations missed their check against measurements, in every method. On 31 measured rates of molecules in water, ωB97M-V's barriers are 13 kJ/mol (17%) off on average, which is over a hundredfold in rate. It orders 49 of 53 clearly different pairs of molecules' rates rightly, but its differences are about as far off as the measured ones are large. Against 19 etch rates of Si, Ge and their compounds, each taken as one site's barrier, it's 27 kJ/mol (30%) off, and orders only 16 of 21 clear pairs rightly, so it doesn't predict selectivities. Its 22 activation energies are 30 kJ/mol (51%) too low on average. No molecule tested an oxidation, fluoride's attack on Si, or any bond of Si or Ge but Si–O, and nothing tested HfO₂, ZrO₂, a low-k film or any III–V compound but AlN. For Si–O bonds, ωB97M-V's barriers are 13 kJ/mol (19%) too high on average for four methylsiloxanes with H₃O⁺ and OH⁻, but 30 (30%) too low against six etch rates of silica. In our own tests, three new searches in place of the one, with an earlier and less thorough way of following them up, moved 102 barriers by 4 kJ/mol (6%) on average, 13 of them by over 10, and by at most 26. Converging and vibrating the structures again in a triple-zeta basis on every atom moved 21 smaller cases' barriers by 1.2 kJ/mol (1.4%) on average, and by at most 4. The forces leave out the grid's response. Adding it, on a finer grid, moved 34 structures' free energies by 0.3 kJ/mol on average (0.4% of a typical barrier), and by at most 3.", "separate_reactants": {"about": "The zero of every level is the cluster alone at 1 mol/L, and the etchant together with its waters at 1 mol/L, each in the continuum.", "cluster": {"centre": "Si2", "centre's_charge": 1.59, "centre's_neighbours": [{"atoms": "Si2–O6", "group": "O(Si), which leaves", "length_ang": 1.657, "bond_order": 0.73, "charge": -1.0, "hydrogen_bonds_accepted": 0}, {"atoms": "Si2–C1", "group": "CH₃", "length_ang": 1.857, "bond_order": 0.84, "charge": -0.91, "angle_from_the_leaving_atom": 108}, {"atoms": "Si2–C3", "group": "CH₃", "length_ang": 1.858, "bond_order": 0.84, "charge": -0.92, "angle_from_the_leaving_atom": 110}, {"atoms": "Si2–C4", "group": "CH₂(Cl)", "length_ang": 1.888, "bond_order": 0.77, "charge": -0.68, "angle_from_the_leaving_atom": 107}], "highest_filled_eV": -9.965, "lowest_empty_eV": 0.876}, "etchant_with_its_waters": {"molecules": "H₃PO₄ + 3 H₂O", "highest_filled_eV": -11.023, "imaginary_modes_counted_as_real_per_cm": ["14i"]}}, "mechanism": "direct: no adduct of the new group was found to lie on the path", "lowest_path_found": [{"point": "the reactants' complex", "molecules": "Si₂C₃H₁₁OCl + H₃PO₄ + 3 H₂O", "free_energy_at_25_C_kJ_per_mol": {"ωB97M-V": 31.4, "PBE0-D3(BJ)": 26.3, "r²SCAN-D4": 27.9, "LC-ωPBE-D3(BJ)": 29.6, "ωB97M-V in C-PCM": 33.4}, "energy_without_thermal_terms_by_ωB97M-V_kJ_per_mol": -28.9, "centre": "Si2", "centre's_charge": 1.56, "centre's_neighbours": [{"atoms": "Si2–O6", "group": "O(Si), which leaves", "length_ang": 1.686, "bond_order": 0.68, "charge": -0.98, "hydrogen_bonds_accepted": 1}, {"atoms": "Si2–C1", "group": "CH₃", "length_ang": 1.854, "bond_order": 0.85, "charge": -0.9, "angle_from_the_leaving_atom": 108}, {"atoms": "Si2–C3", "group": "CH₃", "length_ang": 1.855, "bond_order": 0.86, "charge": -0.91, "angle_from_the_leaving_atom": 109}, {"atoms": "Si2–C4", "group": "CH₂(Cl)", "length_ang": 1.882, "bond_order": 0.79, "charge": -0.67, "angle_from_the_leaving_atom": 106}], "imaginary_modes_counted_as_real_per_cm": ["8i"]}, {"point": "saddle 1", "what": "Between the two ends of its descents, Si2–O12 forms, Si2–O6 breaks, H28 moves from O14 to O15, H30 moves from O13 to O6 and H35 moves from O15 to O13.", "unstable_mode_per_cm": "593i", "that_mode_mostly_changes": ["O6–H30", "O13–H30"], "free_energy_at_25_C_kJ_per_mol": {"ωB97M-V": 103.0, "PBE0-D3(BJ)": 103.1, "r²SCAN-D4": 100.7, "LC-ωPBE-D3(BJ)": 102.9, "ωB97M-V in C-PCM": 107.4}, "energy_without_thermal_terms_by_ωB97M-V_kJ_per_mol": 39.6, "centre": "Si2", "centre's_charge": 1.49, "centre's_neighbours": [{"atoms": "Si2–O6", "group": "O(Si), which leaves", "length_ang": 1.871, "bond_order": 0.44, "charge": -0.91, "hydrogen_bonds_accepted": 1}, {"atoms": "Si2–C1", "group": "CH₃", "length_ang": 1.872, "bond_order": 0.86, "charge": -0.88, "angle_from_the_leaving_atom": 96}, {"atoms": "Si2–C3", "group": "CH₃", "length_ang": 1.872, "bond_order": 0.86, "charge": -0.88, "angle_from_the_leaving_atom": 93}, {"atoms": "Si2–C4", "group": "CH₂(Cl)", "length_ang": 1.915, "bond_order": 0.79, "charge": -0.65, "angle_from_the_leaving_atom": 95}, {"atoms": "Si2–O12", "group": "O(P)", "length_ang": 2.058, "bond_order": 0.31, "charge": -0.99, "hydrogen_bonds_accepted": 0, "angle_from_the_leaving_atom": 176}], "other_changing_bonds": [{"atoms": "O6–H30", "length_ang": 1.212, "bond_order": 0.41}, {"atoms": "O13–H30", "length_ang": 1.204, "bond_order": 0.42}, {"atoms": "O13–H35", "length_ang": 1.023, "bond_order": 0.66}, {"atoms": "O15–H35", "length_ang": 1.558, "bond_order": 0.18}]}, {"point": "the products' complex", "molecules": "SiC₃H₁₀PO₄Cl + SiH₄O + 3 H₂O", "free_energy_at_25_C_kJ_per_mol": {"ωB97M-V": 20.2, "PBE0-D3(BJ)": 11.0, "r²SCAN-D4": 12.7, "LC-ωPBE-D3(BJ)": 16.9, "ωB97M-V in C-PCM": 19.1}, "energy_without_thermal_terms_by_ωB97M-V_kJ_per_mol": -41.6, "centre": "Si2", "centre's_charge": 1.58, "centre's_neighbours": [{"atoms": "Si2–O6", "group": "OH(Si), which leaves", "length_ang": 4.444, "bond_order": 0, "charge": -0.9, "hydrogen_bonds_accepted": 1}, {"atoms": "Si2–C1", "group": "CH₃", "length_ang": 1.853, "bond_order": 0.85, "charge": -0.91}, {"atoms": "Si2–C3", "group": "CH₃", "length_ang": 1.849, "bond_order": 0.87, "charge": -0.91}, {"atoms": "Si2–C4", "group": "CH₂(Cl)", "length_ang": 1.882, "bond_order": 0.79, "charge": -0.67}, {"atoms": "Si2–O12", "group": "O(P)", "length_ang": 1.691, "bond_order": 0.66, "charge": -0.96, "hydrogen_bonds_accepted": 0}]}], "barrier": {"at_25_C_kJ_per_mol": {"ωB97M-V": 103.0, "PBE0-D3(BJ)": 103.1, "r²SCAN-D4": 100.7, "LC-ωPBE-D3(BJ)": 102.9, "ωB97M-V in C-PCM": 107.4}, "range_over_the_methods_kJ_per_mol": 6.7, "that_range_as_percent_of_ωB97M-V's_barrier": 7, "by_ωB97M-V_it_runs": "from the separate reactants to saddle 1", "its_parts_by_ωB97M-V_kJ_per_mol": {"energy_in_a_vacuum": -43.6, "the_continuum": 83.2, "zero_point_energy": 3.0, "thermal_enthalpy": -2.3, "minus_T_times_entropy": 62.8}, "the_same_rise_by_the_structures'_B3LYP-D4_kJ_per_mol": 112.7}, "rates": [{"celsius": 25, "barrier_by_ωB97M-V_kJ_per_mol": 103.0, "log10_of_the_rate_per_second_with_1_mol_per_L_of_etchant": {"ωB97M-V": -5.2, "PBE0-D3(BJ)": -5.3, "r²SCAN-D4": -4.8, "LC-ωPBE-D3(BJ)": -5.2, "ωB97M-V in C-PCM": -6.0}, "log10_of_the_dilute_rate_constant_from_the_separate_reactants_by_ωB97M-V_L_per_mol_s": -5.2}, {"celsius": 80, "barrier_by_ωB97M-V_kJ_per_mol": 114.7, "log10_of_the_rate_per_second_with_1_mol_per_L_of_etchant": {"ωB97M-V": -4.1, "PBE0-D3(BJ)": -4.1, "r²SCAN-D4": -3.8, "LC-ωPBE-D3(BJ)": -4.1, "ωB97M-V in C-PCM": -4.8}}, {"celsius": 160, "barrier_by_ωB97M-V_kJ_per_mol": 131.6, "log10_of_the_rate_per_second_with_1_mol_per_L_of_etchant": {"ωB97M-V": -2.9, "PBE0-D3(BJ)": -2.9, "r²SCAN-D4": -2.6, "LC-ωPBE-D3(BJ)": -2.9, "ωB97M-V in C-PCM": -3.4}}], "net_reaction": {"about": "That bond's reaction with the neutral reagent, between separate molecules in the continuum with no explicit water, each at 1 mol/L but for water, which is pure. Against eight measured equilibria, ωB97M-V's net reactions are 28 kJ/mol (109%) too favourable for the four in which HF replaces a borate's OH, and 6 (47%) off on average for the rest.", "smiles": "C[Si](C)(CCl)O[SiH3] + O=P(O)(O)O >> C[Si](C)(CCl)OP(=O)(O)O + O[SiH3]", "free_energy_at_25_C_kJ_per_mol": {"ωB97M-V": 3.7, "PBE0-D3(BJ)": 3.6, "r²SCAN-D4": 5.0, "LC-ωPBE-D3(BJ)": 2.3, "CCSD(T)": 4.8, "ωB97M-V in C-PCM": 6.6}, "energy_without_thermal_terms_by_ωB97M-V_kJ_per_mol": -0.3}, "starts_in_the_search": 9537, "series": ["Si(CH₃)₂R–OSiH₃, in which what changes is the group R on the centre", "Si(CH₂Cl)(CH₃)₂–OSiH₃ with each etchant"], "structures_ang": {"the separate cluster": ["C -0.758 1.042 1.880", "Si -0.180 -0.002 0.457", "C 1.133 -1.222 0.944", "C -1.672 -0.904 -0.266", "Cl -1.213 -1.819 -1.777", "O 0.403 1.002 -0.726", "Si 1.142 1.076 -2.189", "H -1.189 0.407 2.672", "H -1.528 1.763 1.559", "H 0.085 1.605 2.314", "H 1.471 -1.816 0.081", "H 2.007 -0.701 1.368", "H 0.745 -1.917 1.708", "H -2.473 -0.210 -0.557", "H -2.088 -1.643 0.434", "H 0.132 1.167 -3.271", "H 1.990 2.292 -2.217", "H 1.993 -0.119 -2.412"], "the reactants' complex": ["C 1.417 0.504 1.962", "Si 0.237 -0.926 2.004", "C 0.001 -1.650 3.696", "C 0.824 -2.225 0.777", "Cl -0.394 -3.564 0.582", "O -1.250 -0.382 1.426", "Si -2.840 -0.535 1.896", "O -1.541 0.884 -3.368", "P -1.366 -0.107 -2.170", "O -1.107 0.859 -0.931", "O -0.055 -0.942 -2.381", "O -2.539 -0.992 -2.010", "O 2.245 0.160 -1.959", "O 0.355 2.549 -3.896", "O 1.117 2.557 -1.273", "H 1.503 0.913 0.944", "H 2.419 0.184 2.291", "H 1.075 1.308 2.634", "H 0.963 -2.039 4.068", "H -0.722 -2.481 3.689", "H -0.356 -0.885 4.405", "H 0.973 -1.797 -0.222", "H 1.764 -2.695 1.101", "H -3.283 -1.941 1.764", "H -3.632 0.339 1.005", "H -2.984 -0.099 3.305", "H -0.768 1.517 -3.591", "H -1.129 0.407 -0.041", "H 0.846 -0.480 -2.241", "H 2.026 1.079 -1.675", "H 2.758 0.259 -2.776", "H 0.747 2.698 -3.003", "H 1.062 2.146 -4.424", "H 0.297 2.126 -0.952", "H 1.337 3.251 -0.634"], "saddle 1": ["C 2.159 1.411 -1.192", "Si 0.667 0.523 -0.493", "C -0.355 1.370 0.828", "C 0.521 -1.363 -0.789", "Cl -0.468 -1.986 -2.194", "O -0.508 1.007 -1.866", "Si -0.232 1.197 -3.502", "O 1.890 0.468 3.360", "P 1.836 -0.781 2.354", "O 0.708 -1.701 2.669", "O 3.180 -1.609 2.636", "O 1.929 -0.159 0.982", "O -2.839 0.817 -1.258", "O -1.976 -1.506 2.428", "O -3.052 -1.447 -0.042", "H 2.709 1.901 -0.374", "H 2.849 0.694 -1.667", "H 1.903 2.184 -1.932", "H 0.307 1.874 1.546", "H -0.955 0.637 1.388", "H -1.039 2.118 0.404", "H 0.092 -1.843 0.098", "H 1.524 -1.778 -0.942", "H -1.443 0.739 -4.220", "H 0.005 2.630 -3.800", "H 0.951 0.411 -3.913", "H 1.793 0.229 4.298", "H -2.620 -1.481 0.855", "H 3.999 -1.122 2.440", "H -1.676 0.928 -1.550", "H -3.084 1.544 -0.663", "H -0.989 -1.560 2.500", "H -2.310 -2.255 2.944", "H -2.525 -2.038 -0.604", "H -2.951 -0.052 -0.729"], "the products' complex": ["C 1.664 -0.634 -1.722", "Si 0.347 0.668 -1.678", "C 0.480 1.922 -3.030", "C -1.337 -0.170 -1.667", "Cl -2.701 1.036 -1.605", "O 0.703 -2.404 1.512", "Si -0.058 -3.645 0.725", "O 2.027 1.127 1.719", "P 0.529 1.242 1.305", "O 0.082 2.558 2.007", "O -0.294 0.039 1.648", "O 0.478 1.540 -0.235", "O 3.125 -1.167 1.463", "O -2.428 3.010 1.979", "O -3.013 0.363 1.796", "H 1.551 -1.342 -0.888", "H 2.663 -0.174 -1.655", "H 1.607 -1.200 -2.666", "H 1.472 2.402 -3.014", "H -0.287 2.705 -2.929", "H 0.350 1.433 -4.009", "H -1.487 -0.768 -2.577", "H -1.462 -0.827 -0.796", "H -0.303 -3.312 -0.700", "H -1.358 -3.963 1.369", "H 0.849 -4.812 0.817", "H 2.479 0.209 1.590", "H -0.928 2.775 1.969", "H 0.267 -1.507 1.558", "H 3.546 -1.244 0.592", "H 2.337 -1.764 1.424", "H -2.776 2.082 1.897", "H -2.709 3.464 1.169", "H -2.051 0.152 1.727", "H -3.364 0.206 0.905"]}, "run_times": ["search by a learned potential (OrbMol-v2) plus a model of solvation (35 atoms): 748 s on 32 vCPUs (AMD EPYC).", "convergence of saddles, with the descents to their ends, by B3LYP-D4 in C-PCM water, in PySCF (35 atoms): 1,819 s on 16 vCPUs (AMD EPYC).", "relaxation of the lowest candidates by B3LYP-D4 in C-PCM water, in PySCF, 2 runs (35 atoms): 1,004 to 1,198 s each on 16 vCPUs (Intel Xeon).", "vibrations by B3LYP-D4 in C-PCM water, in PySCF, 3 runs (35 atoms): 1,666 to 2,410 s each on 32 vCPUs (AMD EPYC, Intel Xeon).", "search by a learned potential (OrbMol-v2) plus a model of solvation, 3 runs (17 to 20 atoms): 211 to 428 s each on 16 vCPUs (AMD EPYC, Intel Xeon).", "relaxation of the lowest candidates by B3LYP-D4 in C-PCM water, in PySCF, 4 runs (6 to 18 atoms): 17 to 383 s each on 4 vCPUs (AMD EPYC).", "vibrations by B3LYP-D4 in C-PCM water, in PySCF, 3 runs (17 to 20 atoms): 212 to 555 s each on 16 vCPUs (AMD EPYC, Intel Xeon).", "search by a learned potential (OrbMol-v2) plus a model of solvation, 2 runs (6 to 8 atoms): 18 to 161 s each on 4 vCPUs (AMD EPYC).", "vibrations by B3LYP-D4 in C-PCM water, in PySCF, 2 runs (6 to 8 atoms): 21 to 79 s each on 4 vCPUs (AMD EPYC).", "relaxation of the lowest candidates by B3LYP-D4 in C-PCM water, in PySCF (20 atoms): 325 s on 8 vCPUs (AMD EPYC).", "def2-TZVPD single points in PySCF, in four functionals in SMD water, and in ωB97M-V also in C-PCM and a vacuum, 3 runs (35 atoms): 1,271 to 1,490 s each on 8 vCPUs (AMD EPYC, Intel Xeon).", "def2-TZVPD single points in PySCF, in four functionals in SMD water, and in ωB97M-V also in C-PCM and a vacuum, 5 runs (6 to 20 atoms): 39 to 487 s each on 4 vCPUs (AMD EPYC, Intel Xeon)."]}